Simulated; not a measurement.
{"formula": "Sr3Ag9Ga2", "space_group": "Immm", "property": "electric field gradients and quadrupole couplings", "method": {"name": "r²SCAN", "program": "dft", "known_error": "In our tests on 74 crystals, 83 quadrupole couplings of various elements lay typically 10% from the measured ones, and within 25% four times in five, though small ones can be far off."}, "notes": ["The gradients are for atoms at rest. Vzz is the tensor's principal value of largest size. A coupling is the size of eQVzz/h, for the isotope's tabulated quadrupole moment Q (Stone, IAEA, INDC(NDS)-0833, 2021). A site's number counts its element's sites in the structure's order."], "caution": "Some of these results are doubtful; see the notes after them.", "values": {"sites": {"Sr1": {"Vzz_1e21_V_per_m2": -1.91, "asymmetry": 0.11, "isotope": "87Sr", "quadrupole_coupling_size_MHz": 14.1, "highest_NQR_line_MHz": 2.35}, "Sr2": {"Vzz_1e21_V_per_m2": -3.14, "asymmetry": 0.67, "isotope": "87Sr", "quadrupole_coupling_size_MHz": 23.1, "highest_NQR_line_MHz": 3.71}, "Ag1": {"Vzz_1e21_V_per_m2": -6.22, "asymmetry": 0.25}, "Ag2": {"Vzz_1e21_V_per_m2": 7.24, "asymmetry": 0.37}, "Ag3": {"Vzz_1e21_V_per_m2": -5.28, "asymmetry": 0.01}, "Ga": {"Vzz_1e21_V_per_m2": -5.25, "asymmetry": 0.81, "Vzz_axis": "along c", "isotope": "69Ga", "quadrupole_coupling_size_MHz": 21.7, "highest_NQR_line_MHz": 12.0}}}, "structure": {"cell": {"a": 4.668, "b": 10.12, "c": 13.288}, "sites": [["Sr", "2a", 0, 0, 0], ["Sr", "4i", 0, 0, 0.3101], ["Ag", "2d", 0.5, 0, 0.5], ["Ag", "8l", 0, 0.2788, 0.1202], ["Ag", "8l", 0, 0.3582, 0.3279], ["Ga", "4h", 0, 0.2201, 0.5]], "relaxed_in": "r²SCAN", "starting_structure": "a calculated one from the Alexandria database"}, "ground_state": {"method": "r²SCAN", "program": "dft", "energy_above_hull_meV_per_atom": 74, "magnetic_order": "none"}, "notes_on_the_results": {"notes": ["By Löwdin's projections, Ga's p orbital along the axis of Vzz holds 0.94 electrons, and the two across it 0.83 each on average. These counts move charge from anions to cations, so they compare only between sites with like neighbours, and to about 0.03 electron. In our tests an imbalance of under 0.2 electron followed the gradient poorly.", "At Sr1, Sr2, Ag1, Ag2 and Ag3, a coarser mesh of k-points may change the gradient by up to a quarter, or by 0.04 × 10²¹ V/m² where it is small.", "Where the asymmetry is near 1, Vzz's sign and axis say little."]}, "run_times": {"this_property": ["r²SCAN single point with electric field gradients, 2 runs (14 atoms): 11 s (288 k-points) and 23 s (675 k-points) on 16 vCPUs (AMD EPYC).", "r²SCAN single point (14 atoms, 288 k-points): 18 s on 16 vCPUs (AMD EPYC).", "Together these used 14 vCPU-minutes."]}}